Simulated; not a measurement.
{"material": "amorphous Ho₂O₃ on Ge₇Sn", "family": "amorphous insulators on silicon, germanium and other cubic channels", "design": {"channel": "Ge7Sn", "host": "Ho", "guest": null, "share": 0.3, "nitrogen": 0}, "what": "one periodic stack of partly crystallised Ho₂O₃ and Ge₇Sn(001), with two interfaces", "formula": "Ho50Sn12Ge76O91", "method": "A stack is periodic, with two abrupt interfaces on Ge₇Sn(001), and has no native oxide, interlayer, hydrogen or fixed charge. The insulator has just enough extra anions to take the electrons of the faces' cut bonds. The channel is an unstrained, ordered cell of eight atoms, and not a random alloy. The insulator was melted and quenched between the faces by the learned potential PET-MAD, with every mass set to 25 u, under restraints that keep the channel whole, its back bonds free of anions, the anions apart and the film unpolarised. Then r²SCAN relaxed it for up to about eight steps at one k-point, with the channel's inner planes held, and lined up the two sides by the potentials at their atoms. The insulator's edges are medians over 6 cells of the glass alone, which PET-MAD quenched and r²SCAN relaxed. They are from PBE0 with 1/ε∞ of exact exchange, in one snapshot of PET-MAD's zero-point and 300 K vibrations. The channel's edges are HSE06's at r²SCAN's lattice, with the valence edge raised as spin–orbit coupling raises r²SCAN's. The code is our DFT code, but for the channel's lattice and spin–orbit shift and the glass's ε∞, which are VASP's.", "check_against_measurements": {"summary": "This method failed its check, against internal photoemission from one group on 12 channels and photoemission from seven groups on silicon. Between channels, a change in the insulator's conduction edge over the channel's valence edge was 0.68 eV off (root mean square), where 0.5 was allowed and predicting no change gives 0.70. A change of insulator was 0.69 eV off for electrons, against 0.64, and 0.87 for holes, against 0.92. Without silica, both were about twice as far off as predicting no change. Against internal photoemission, the conduction edges of insulators other than silica lay 0.5 eV too low on silicon, on average, and 0.5 eV too high on germanium. Barriers for holes were 0.7 eV too high on average, and Al₂O₃'s and HfO₂'s on silicon 0.9 to 2.3 eV too high. Nine of the alloy channels weren't compared, SiGe among them. The channel's gap, which the barrier for electrons subtracts, is unchecked, as are the density, the permittivity and the bonds.", "properties": {}}, "known_limit": "Where our DFT code holds a lanthanide's 4f shell in the core, it uses pslibrary's PAW files with an added f projector. That projector was set by agreement with VASP, so a repeat in VASP isn't wholly independent.", "caveats": ["The potential feels no long-range field, and it sets where the ions near the interface end up, and so the interface's dipole. Melting eight pairs again in r²SCAN moved their mean barriers by up to 0.7 eV, and the standard errors leave that out.", "A stack has a gap if r²SCAN gives it over 0.3 eV at its one k-point. The others are averaged in, and the mean is unsound if they are the majority.", "The learned potential treated Ho as Y. DFT has Ho with its 4f shell in the core, so the edges leave out any 4f levels.", "By our own rule, a cell is partly crystallised if its cations' strongest Bragg peak is over half a perfect crystal's. Glassy ones have 0.15 to 0.4 of it, and some lie between.", "The hybrid's gaps of these glasses can miss those of real films by about 2 eV either way. Silica's is 9.9 eV against a measured 8.9 (Afanas'ev and Stesmans, 2000)."], "caution": "Some of these results are doubtful; see the notes after them.", "this_stack": {"electron_barrier_ev": 2.562, "hole_barrier_ev": 2.663, "r2scan_gap_at_one_k_point_ev": 0.332}, "mean_of_all_stacks": {"electron_barrier_ev": 2.734, "hole_barrier_ev": 2.49, "percent_with_a_gap": 100.0}, "partly_crystallised": true, "strongest_bragg_peak_of_the_cations": 0.522, "mean_atom_of_the_channel_faces": {"bonds_to_insulator_anions": 2.188, "bonds_to_insulator_cations": 0.0, "bonds_along_the_face": 0.0, "share_with_under_four_bonds": 0.0}, "largest_force_left_ev_angstrom": 0.09, "quench_ps": 13.8, "structure_from_learned_potential": {"lattice_angstrom": [[11.592, 0.0, 0.0], [0.0, 11.592, 0.0], [0.0, 0.0, 33.503]], "sites_fractional": [["Ge", 0.0322, 0.0362, 0.4396], ["Ge", 0.2332, 0.2416, 0.4354], ["Ge", 0.0023, 0.5124, 0.4565], ["Ge", 0.2426, 0.7955, 0.4339], ["Ge", 0.4623, 0.9851, 0.443], ["Ge", 0.774, 0.3028, 0.4384], ["Ge", 0.533, 0.5248, 0.4347], ["Ge", 0.7319, 0.7322, 0.4401], ["Ge", 0.1145, 0.3879, 0.396], ["Sn", 0.3794, 0.1313, 0.3892], ["Ge", 0.1227, 0.9022, 0.3878], ["Sn", 0.3693, 0.6365, 0.3958], ["Ge", 0.6382, 0.3931, 0.3886], ["Sn", 0.8734, 0.1352, 0.3961], ["Ge", 0.6139, 0.8724, 0.3986], ["Sn", 0.893, 0.6307, 0.3949], ["Ge", 0.0056, 0.2584, 0.3482], ["Ge", 0.2525, 0.0052, 0.3435], ["Ge", 0.0097, 0.7623, 0.3471], ["Ge", 0.2464, 0.4963, 0.3496], ["Ge", 0.5135, 0.2627, 0.3469], ["Ge", 0.7424, 0.9955, 0.3517], ["Ge", 0.5017, 0.7562, 0.3483], ["Ge", 0.761, 0.5085, 0.3456], ["Ge", 0.125, 0.125, 0.3042], ["Ge", 0.375, 0.375, 0.3042], ["Ge", 0.125, 0.625, 0.3042], ["Ge", 0.375, 0.875, 0.3042], ["Ge", 0.625, 0.125, 0.3042], ["Ge", 0.875, 0.375, 0.3042], ["Ge", 0.625, 0.625, 0.3042], ["Ge", 0.875, 0.875, 0.3042], ["Ge", 0.0041, 0.9959, 0.2624], ["Ge", 0.2459, 0.2541, 0.2624], ["Ge", 0.0041, 0.4959, 0.2624], ["Ge", 0.2459, 0.7541, 0.2624], ["Ge", 0.5041, 0.9959, 0.2624], ["Ge", 0.7459, 0.2541, 0.2624], ["Ge", 0.5041, 0.4959, 0.2624], ["Ge", 0.7459, 0.7541, 0.2624], ["Ge", 0.125, 0.375, 0.2177], ["Sn", 0.375, 0.125, 0.2177], ["Ge", 0.125, 0.875, 0.2177], ["Sn", 0.375, 0.625, 0.2177], ["Ge", 0.625, 0.375, 0.2177], ["Sn", 0.875, 0.125, 0.2177], ["Ge", 0.625, 0.875, 0.2177], ["Sn", 0.875, 0.625, 0.2177], ["Ge", 0.0041, 0.2541, 0.173], ["Ge", 0.2459, 0.9959, 0.173], ["Ge", 0.0041, 0.7541, 0.173], ["Ge", 0.2459, 0.4959, 0.173], ["Ge", 0.5041, 0.2541, 0.173], ["Ge", 0.7459, 0.9959, 0.173], ["Ge", 0.5041, 0.7541, 0.173], ["Ge", 0.7459, 0.4959, 0.173], ["Ge", 0.125, 0.125, 0.1312], ["Ge", 0.375, 0.375, 0.1312], ["Ge", 0.125, 0.625, 0.1312], ["Ge", 0.375, 0.875, 0.1312], ["Ge", 0.625, 0.125, 0.1312], ["Ge", 0.875, 0.375, 0.1312], ["Ge", 0.625, 0.625, 0.1312], ["Ge", 0.875, 0.875, 0.1312], ["Ge", 0.0036, 1.0, 0.0874], ["Ge", 0.256, 0.2454, 0.0867], ["Ge", 0.0088, 0.4944, 0.0915], ["Ge", 0.2437, 0.7513, 0.0879], ["Ge", 0.5006, 0.0012, 0.0871], ["Ge", 0.7455, 0.2503, 0.0887], ["Ge", 0.5047, 0.4984, 0.0892], ["Ge", 0.7471, 0.7473, 0.092], ["Ge", 0.1387, 0.3835, 0.0488], ["Sn", 0.3833, 0.1271, 0.0327], ["Ge", 0.1241, 0.8747, 0.042], ["Sn", 0.3602, 0.608, 0.0434], ["Ge", 0.6287, 0.379, 0.0445], ["Sn", 0.8896, 0.1426, 0.0414], ["Ge", 0.6281, 0.8679, 0.0501], ["Sn", 0.8783, 0.6201, 0.0476], ["Ge", 0.029, 0.288, 0.9952], ["Ge", 0.2619, 0.9627, 0.9914], ["Ge", 0.9732, 0.7692, 0.0005], ["Ge", 0.2459, 0.4733, 0.9866], ["Ge", 0.4955, 0.3014, 0.9911], ["Ge", 0.7647, 0.9758, 0.0095], ["Ge", 0.4903, 0.7593, 0.0073], ["Ge", 0.7898, 0.4635, 0.0003], ["O", 0.2079, 0.9489, 0.9412], ["O", 0.8978, 0.3626, 0.9734], ["Ho", 0.3389, 0.7371, 0.9281], ["O", 0.5849, 0.9743, 0.6595], ["Ho", 0.2975, 0.4526, 0.5105], ["O", 0.3666, 0.7628, 0.5803], ["O", 0.6908, 0.652, 0.8865], ["Ho", 0.2537, 0.6519, 0.6184], ["O", 0.9073, 0.0817, 0.8135], ["O", 0.2555, 0.3517, 0.7461], ["O", 0.9801, 0.987, 0.4855], ["O", 0.218, 0.7268, 0.8806], ["Ho", 0.5044, 0.6277, 0.5646], ["O", 0.3643, 0.3735, 0.8641], ["O", 0.8785, 0.912, 0.6667], ["Ho", 0.4619, 0.8762, 0.6212], ["Ho", 0.0543, 0.3149, 0.7507], ["O", 0.1161, 0.7122, 0.5616], ["Ho", 0.7882, 0.0365, 0.8631], ["O", 0.4456, 0.615, 0.8868], ["Ho", 0.5287, 0.3504, 0.7329], ["Ho", 0.2541, 0.7706, 0.797], ["Ho", 0.8225, 0.7645, 0.9185], ["O", 0.9001, 0.4146, 0.6497], ["O", 0.6597, 0.1481, 0.8976], ["Ho", 0.9914, 0.0477, 0.6816], ["Ho", 0.01, 0.264, 0.8507], ["O", 0.3453, 0.8903, 0.4635], ["Ho", 0.3011, 0.0154, 0.8748], ["Ho", 0.5374, 0.0168, 0.7806], ["O", 0.4602, 0.5291, 0.7231], ["Ho", 0.2608, 0.5221, 0.72], ["Ho", 0.7113, 0.8946, 0.6954], ["O", 0.8829, 0.4031, 0.4578], ["O", 0.9183, 0.2022, 0.7154], ["O", 0.37, 0.622, 0.5158], ["O", 0.5884, 0.3401, 0.9511], ["O", 0.067, 0.4895, 0.7297], ["O", 0.135, 0.1929, 0.7975], ["Ho", 0.0364, 0.0508, 0.5509], ["Ho", 0.4721, 0.1181, 0.6779], ["Ho", 0.9846, 0.8196, 0.6171], ["O", 0.6628, 0.5332, 0.558], ["Ho", 0.7922, 0.1849, 0.7731], ["Ho", 0.7704, 0.3197, 0.6822], ["Ho", 0.5073, 0.7099, 0.7631], ["O", 0.659, 0.1271, 0.8179], ["O", 0.526, 0.6924, 0.961], ["O", 0.9319, 0.5998, 0.4978], ["O", 0.6268, 0.5854, 0.7966], ["Ho", 0.0653, 0.0051, 0.7883], ["O", 0.363, 0.3745, 0.9699], ["Ho", 0.7946, 0.5327, 0.845], ["Ho", 0.0116, 0.6551, 0.7627], ["O", 0.9377, 0.8928, 0.5601], ["Ho", 0.2611, 0.7793, 0.5271], ["O", 0.0639, 0.0223, 0.6214], ["O", 0.3124, 0.2671, 0.4802], ["O", 0.9355, 0.6334, 0.611], ["O", 0.6826, 0.8977, 0.8954], ["O", 0.8995, 0.1613, 0.8972], ["O", 0.2065, 0.5039, 0.658], ["O", 0.4754, 0.4365, 0.4721], ["O", 0.0602, 0.1517, 0.9752], ["Ho", 0.5332, 0.6153, 0.665], ["Ho", 0.2496, 0.0823, 0.6169], ["O", 0.636, 0.7233, 0.7155], ["O", 0.3391, 0.2233, 0.6453], ["O", 0.5895, 0.725, 0.6153], ["O", 0.4435, 0.1551, 0.7413], ["O", 0.7174, 0.3613, 0.7432], ["Ho", 0.7481, 0.5689, 0.7375], ["O", 0.2113, 0.4781, 0.5709], ["Ho", 0.9641, 0.8019, 0.5052], ["O", 0.8578, 0.8703, 0.9809], ["O", 0.7583, 0.5236, 0.9528], ["O", 0.3859, 0.8616, 0.983], ["Ho", 0.5009, 0.4915, 0.8299], ["O", 0.8971, 0.6482, 0.7091], ["Ho", 0.2642, 0.2929, 0.9115], ["O", 0.4815, 0.0792, 0.485], ["O", 0.4104, 0.0954, 0.8272], ["O", 0.4293, 0.5319, 0.6152], ["Ho", 0.5103, 0.2706, 0.4982], ["Ho", 0.0043, 0.5051, 0.9213], ["Ho", 0.036, 0.0466, 0.9238], ["O", 0.8617, 0.5813, 0.7895], ["O", 0.4161, 0.3329, 0.5489], ["O", 0.6885, 0.4985, 0.6711], ["O", 0.9338, 0.9034, 0.891], ["O", 0.1481, 0.126, 0.4583], ["O", 0.3762, 0.7328, 0.6656], ["Ho", 0.3298, 0.3739, 0.6071], ["Ho", 0.5537, 0.0169, 0.9275], ["O", 0.5714, 0.8445, 0.8058], ["Ho", 0.251, 0.8449, 0.6992], ["O", 0.9838, 0.6915, 0.9553], ["O", 0.9273, 0.6423, 0.8805], ["O", 0.8874, 0.3997, 0.8839], ["O", 0.1275, 0.3759, 0.9608], ["Ho", 0.3056, 0.0874, 0.5235], ["O", 0.1552, 0.1495, 0.8876], ["O", 0.1983, 0.6981, 0.7399], ["O", 0.1841, 0.173, 0.5627], ["O", 0.6946, 0.0298, 0.7409], ["O", 0.6954, 0.3066, 0.4848], ["O", 0.5926, 0.2614, 0.6787], ["O", 0.924, 0.3191, 0.797], ["O", 0.1883, 0.9277, 0.8321], ["O", 0.3757, 0.6262, 0.8077], ["O", 0.1433, 0.7571, 0.472], ["O", 0.6364, 0.4079, 0.8723], ["Ho", 0.5631, 0.7766, 0.8643], ["O", 0.3383, 0.9759, 0.6619], ["O", 0.1143, 0.4728, 0.4903], ["O", 0.4327, 0.8851, 0.8959], ["O", 0.1121, 0.9844, 0.7243], ["O", 0.1263, 0.4102, 0.8796], ["O", 0.6504, 0.6043, 0.4603], ["O", 0.3877, 0.021, 0.5782], ["O", 0.7891, 0.797, 0.4818], ["Ho", 0.248, 0.5486, 0.8586], ["Ho", 0.7709, 0.4822, 0.5104], ["Ho", 0.7849, 0.5251, 0.6098], ["O", 0.4098, 0.1485, 0.9089], ["O", 0.4897, 0.3295, 0.7976], ["Ho", 0.0123, 0.5539, 0.6689], ["Ho", 0.7646, 0.297, 0.9183], ["Ho", 0.0481, 0.7749, 0.8561], ["O", 0.3779, 0.8551, 0.7553], ["Ho", 0.038, 0.537, 0.5537], ["O", 0.1807, 0.9533, 0.5329], ["O", 0.2338, 0.5708, 0.9455], ["O", 0.127, 0.6254, 0.8179], ["O", 0.1277, 0.7528, 0.654], ["Ho", 0.5825, 0.5332, 0.9257], ["O", 0.8788, 0.4389, 0.5595], ["Ho", 0.3222, 0.2275, 0.7868], ["O", 0.6603, 0.0324, 0.9776], ["O", 0.0152, 0.8237, 0.7945], ["Ho", 0.5275, 0.2284, 0.8578]]}, "structure_after_r2scan": {"lattice_angstrom": [[11.592, 0.0, 0.0], [0.0, 11.592, 0.0], [0.0, 0.0, 33.503]], "sites_fractional": [["Ge", 0.0259, 0.0318, 0.4376], ["Ge", 0.2274, 0.2351, 0.4343], ["Ge", 0.9921, 0.51, 0.4544], ["Ge", 0.2363, 0.7929, 0.433], ["Ge", 0.4559, 0.9828, 0.4406], ["Ge", 0.7632, 0.3042, 0.4371], ["Ge", 0.5244, 0.5212, 0.4333], ["Ge", 0.7204, 0.7284, 0.4383], ["Ge", 0.1079, 0.3841, 0.3966], ["Sn", 0.3749, 0.1306, 0.3884], ["Ge", 0.1187, 0.8993, 0.3867], ["Sn", 0.3621, 0.6344, 0.3953], ["Ge", 0.6318, 0.3942, 0.3872], ["Sn", 0.8672, 0.1364, 0.3962], ["Ge", 0.6064, 0.868, 0.3976], ["Sn", 0.8866, 0.6331, 0.3955], ["Ge", 0.0037, 0.2561, 0.3478], ["Ge", 0.2502, 0.0026, 0.3429], ["Ge", 0.0071, 0.7591, 0.3462], ["Ge", 0.2413, 0.4906, 0.3491], ["Ge", 0.5117, 0.26, 0.3459], ["Ge", 0.7397, 0.9934, 0.3514], ["Ge", 0.497, 0.7526, 0.3474], ["Ge", 0.7601, 0.5071, 0.3453], ["Ge", 0.125, 0.125, 0.3042], ["Ge", 0.375, 0.375, 0.3042], ["Ge", 0.125, 0.625, 0.3042], ["Ge", 0.375, 0.875, 0.3042], ["Ge", 0.625, 0.125, 0.3042], ["Ge", 0.875, 0.375, 0.3042], ["Ge", 0.625, 0.625, 0.3042], ["Ge", 0.875, 0.875, 0.3042], ["Ge", 0.0041, 0.9959, 0.2624], ["Ge", 0.2459, 0.2541, 0.2624], ["Ge", 0.0041, 0.4959, 0.2624], ["Ge", 0.2459, 0.7541, 0.2624], ["Ge", 0.5041, 0.9959, 0.2624], ["Ge", 0.7459, 0.2541, 0.2624], ["Ge", 0.5041, 0.4959, 0.2624], ["Ge", 0.7459, 0.7541, 0.2624], ["Ge", 0.125, 0.375, 0.2177], ["Sn", 0.375, 0.125, 0.2177], ["Ge", 0.125, 0.875, 0.2177], ["Sn", 0.375, 0.625, 0.2177], ["Ge", 0.625, 0.375, 0.2177], ["Sn", 0.875, 0.125, 0.2177], ["Ge", 0.625, 0.875, 0.2177], ["Sn", 0.875, 0.625, 0.2177], ["Ge", 0.0041, 0.2541, 0.173], ["Ge", 0.2459, 0.9959, 0.173], ["Ge", 0.0041, 0.7541, 0.173], ["Ge", 0.2459, 0.4959, 0.173], ["Ge", 0.5041, 0.2541, 0.173], ["Ge", 0.7459, 0.9959, 0.173], ["Ge", 0.5041, 0.7541, 0.173], ["Ge", 0.7459, 0.4959, 0.173], ["Ge", 0.125, 0.125, 0.1312], ["Ge", 0.375, 0.375, 0.1312], ["Ge", 0.125, 0.625, 0.1312], ["Ge", 0.375, 0.875, 0.1312], ["Ge", 0.625, 0.125, 0.1312], ["Ge", 0.875, 0.375, 0.1312], ["Ge", 0.625, 0.625, 0.1312], ["Ge", 0.875, 0.875, 0.1312], ["Ge", 0.003, 0.0008, 0.0865], ["Ge", 0.2548, 0.2462, 0.0863], ["Ge", 0.0093, 0.4935, 0.091], ["Ge", 0.2425, 0.7502, 0.0869], ["Ge", 0.501, 1.0, 0.0865], ["Ge", 0.7471, 0.2479, 0.0874], ["Ge", 0.5044, 0.4994, 0.0884], ["Ge", 0.7454, 0.747, 0.091], ["Ge", 0.1365, 0.3817, 0.0473], ["Sn", 0.3819, 0.1251, 0.0312], ["Ge", 0.1204, 0.8731, 0.04], ["Sn", 0.3606, 0.609, 0.0413], ["Ge", 0.628, 0.3778, 0.0434], ["Sn", 0.8887, 0.1396, 0.0385], ["Ge", 0.6264, 0.8677, 0.0483], ["Sn", 0.8762, 0.6169, 0.0464], ["Ge", 0.0262, 0.2893, 0.9934], ["Ge", 0.26, 0.9613, 0.9895], ["Ge", 0.9675, 0.7649, 0.9983], ["Ge", 0.2435, 0.4754, 0.9854], ["Ge", 0.4917, 0.303, 0.9899], ["Ge", 0.7611, 0.974, 0.007], ["Ge", 0.4878, 0.7593, 0.0054], ["Ge", 0.7857, 0.4646, 0.9973], ["O", 0.2064, 0.9561, 0.9392], ["O", 0.8935, 0.3653, 0.9706], ["Ho", 0.3407, 0.7363, 0.9256], ["O", 0.5723, 0.9665, 0.6579], ["Ho", 0.2879, 0.4436, 0.5086], ["O", 0.3573, 0.7523, 0.579], ["O", 0.6859, 0.6552, 0.8853], ["Ho", 0.2441, 0.6432, 0.6169], ["O", 0.8985, 0.0627, 0.8075], ["O", 0.25, 0.338, 0.7414], ["O", 0.9752, 0.9788, 0.4834], ["O", 0.2117, 0.7242, 0.8804], ["Ho", 0.494, 0.6173, 0.5643], ["O", 0.3626, 0.3758, 0.8669], ["O", 0.867, 0.901, 0.6631], ["Ho", 0.4492, 0.8667, 0.6201], ["Ho", 0.0504, 0.2988, 0.7462], ["O", 0.1139, 0.6978, 0.5631], ["Ho", 0.7869, 0.038, 0.8601], ["O", 0.4452, 0.6199, 0.8837], ["Ho", 0.522, 0.3439, 0.7318], ["Ho", 0.2393, 0.7602, 0.7937], ["Ho", 0.8203, 0.7685, 0.9158], ["O", 0.8911, 0.4098, 0.6486], ["O", 0.6556, 0.1508, 0.8937], ["Ho", 0.9802, 0.0352, 0.6783], ["Ho", 0.0101, 0.2668, 0.8484], ["O", 0.3399, 0.888, 0.4615], ["Ho", 0.299, 0.0142, 0.8715], ["Ho", 0.5401, 0.0174, 0.7792], ["O", 0.4512, 0.5197, 0.7209], ["Ho", 0.2526, 0.5101, 0.7172], ["Ho", 0.7002, 0.8866, 0.6923], ["O", 0.8737, 0.4009, 0.4569], ["O", 0.9101, 0.1925, 0.7117], ["O", 0.3621, 0.6109, 0.5148], ["O", 0.5827, 0.3419, 0.9494], ["O", 0.0607, 0.4755, 0.728], ["O", 0.131, 0.1822, 0.7935], ["Ho", 0.0324, 0.0335, 0.548], ["Ho", 0.4622, 0.1116, 0.6753], ["Ho", 0.9779, 0.8082, 0.6149], ["O", 0.6562, 0.5318, 0.5572], ["Ho", 0.7918, 0.1745, 0.7695], ["Ho", 0.7598, 0.3174, 0.6809], ["Ho", 0.4947, 0.7057, 0.761], ["O", 0.6567, 0.1265, 0.8145], ["O", 0.5246, 0.6926, 0.9589], ["O", 0.9218, 0.5954, 0.4976], ["O", 0.6157, 0.586, 0.795], ["Ho", 0.0618, 0.9957, 0.7856], ["O", 0.3545, 0.3651, 0.9704], ["Ho", 0.7853, 0.5356, 0.8448], ["Ho", 0.0062, 0.6361, 0.7626], ["O", 0.9347, 0.8761, 0.557], ["Ho", 0.251, 0.7638, 0.5265], ["O", 0.056, 0.0096, 0.619], ["O", 0.3053, 0.2584, 0.4799], ["O", 0.9271, 0.6255, 0.6102], ["O", 0.6794, 0.9002, 0.8902], ["O", 0.898, 0.1633, 0.892], ["O", 0.1973, 0.4945, 0.6558], ["O", 0.4624, 0.4274, 0.4684], ["O", 0.0733, 0.1694, 0.9658], ["Ho", 0.5237, 0.6082, 0.6637], ["Ho", 0.2418, 0.0726, 0.614], ["O", 0.6247, 0.717, 0.7134], ["O", 0.332, 0.2132, 0.6412], ["O", 0.5763, 0.7176, 0.6144], ["O", 0.4409, 0.1473, 0.7391], ["O", 0.7091, 0.3581, 0.7412], ["Ho", 0.7378, 0.5649, 0.7364], ["O", 0.2011, 0.4646, 0.5681], ["Ho", 0.9536, 0.7942, 0.5011], ["O", 0.8522, 0.8645, 0.9789], ["O", 0.7535, 0.5214, 0.9495], ["O", 0.3803, 0.8579, 0.9805], ["Ho", 0.4916, 0.4904, 0.8282], ["O", 0.8905, 0.6352, 0.7091], ["Ho", 0.2564, 0.2912, 0.9117], ["O", 0.4761, 0.0745, 0.4831], ["O", 0.4083, 0.0939, 0.8248], ["O", 0.4195, 0.5242, 0.6144], ["Ho", 0.4999, 0.2665, 0.4969], ["Ho", 0.9928, 0.502, 0.9195], ["Ho", 0.0374, 0.0513, 0.9195], ["O", 0.8503, 0.5738, 0.7884], ["O", 0.4109, 0.3361, 0.5473], ["O", 0.6794, 0.4929, 0.6694], ["O", 0.9318, 0.9037, 0.8881], ["O", 0.1464, 0.1151, 0.456], ["O", 0.3653, 0.7254, 0.6633], ["Ho", 0.3217, 0.3683, 0.6046], ["Ho", 0.5529, 0.0176, 0.923], ["O", 0.5579, 0.8419, 0.8019], ["Ho", 0.2396, 0.8337, 0.697], ["O", 0.9768, 0.6876, 0.9529], ["O", 0.9197, 0.6436, 0.8784], ["O", 0.8813, 0.4004, 0.8801], ["O", 0.1202, 0.3926, 0.9598], ["Ho", 0.2991, 0.0697, 0.5206], ["O", 0.1538, 0.1493, 0.8825], ["O", 0.1871, 0.6818, 0.7371], ["O", 0.1775, 0.1552, 0.5588], ["O", 0.6908, 0.0205, 0.7378], ["O", 0.6842, 0.3077, 0.4835], ["O", 0.5838, 0.2543, 0.6781], ["O", 0.9239, 0.3034, 0.7928], ["O", 0.1849, 0.9232, 0.8301], ["O", 0.365, 0.6191, 0.806], ["O", 0.1364, 0.7505, 0.4704], ["O", 0.6319, 0.4106, 0.8706], ["Ho", 0.5592, 0.7774, 0.861], ["O", 0.3269, 0.9674, 0.6599], ["O", 0.1048, 0.471, 0.4883], ["O", 0.4312, 0.8854, 0.8928], ["O", 0.0996, 0.9749, 0.7212], ["O", 0.1207, 0.4067, 0.8792], ["O", 0.6428, 0.5989, 0.459], ["O", 0.3779, 0.0089, 0.576], ["O", 0.7794, 0.7954, 0.4794], ["Ho", 0.2438, 0.5473, 0.8599], ["Ho", 0.7626, 0.4803, 0.5095], ["Ho", 0.7785, 0.5181, 0.6084], ["O", 0.4062, 0.1475, 0.9058], ["O", 0.475, 0.3273, 0.7963], ["Ho", 0.0045, 0.5466, 0.6677], ["Ho", 0.7559, 0.3003, 0.9141], ["Ho", 0.0459, 0.7706, 0.8546], ["O", 0.3593, 0.8396, 0.7517], ["Ho", 0.0297, 0.5291, 0.5515], ["O", 0.1752, 0.9374, 0.5301], ["O", 0.2507, 0.5696, 0.9433], ["O", 0.1201, 0.6134, 0.8185], ["O", 0.1184, 0.7423, 0.6523], ["Ho", 0.5778, 0.5363, 0.9231], ["O", 0.8693, 0.4351, 0.5583], ["Ho", 0.3168, 0.2165, 0.7825], ["O", 0.6639, 0.0275, 0.9719], ["O", 0.0262, 0.8095, 0.7913], ["Ho", 0.5165, 0.2291, 0.8561]]}, "definitions": "The barrier for holes is the channel's valence edge less the insulator's, and that for electrons is the insulator's conduction edge less the channel's. By our own rule, the glass's valence edge passes over one filled level for every 20 anions, which in oxides usually puts it 0.2 to 0.7 eV under the highest, and with nitrogen can put it further. Its conduction edge passes over up to as many empty levels that are spread over fewer than ten atoms.", "notes_on_the_results": {"caveats": ["The channel has next to no gap in this calculation, and any that the real one has would lower the barrier for electrons."]}, "run_times": ["r²SCAN and HSE06 on the channel's crystal in our DFT code (8 atoms): 55 s on 16 vCPUs (Intel Xeon).", "melt, quench and vibrations of the glass with PET-MAD, 6 runs (95 atoms): 888 to 1,069 s each on 4 vCPUs (Intel Xeon).", "r²SCAN relaxation of the glass in our DFT code, 6 runs (95 atoms): 86 to 418 s each on 16 vCPUs (AMD EPYC).", "levels of the glass in our DFT code, once with HSE06 and twice with dielectric-dependent PBE0, 6 runs (95 atoms): 182 to 625 s each on 16 vCPUs (AMD EPYC, Intel Xeon).", "melt and quench of the insulator on the channel with PET-MAD, 10 runs (229 atoms): 787 to 1,565 s each on 16 vCPUs (AMD EPYC, Intel Xeon).", "r²SCAN relaxation of the stack in our DFT code, 10 runs (229 atoms): 390 to 1,301 s each on 16 vCPUs (AMD EPYC, Intel Xeon)."]}